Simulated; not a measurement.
{"formula": "RaEuF5", "space_group": "C2/c", "property": "band gap", "method": {"name": "HSE06, without phonons or spin–orbit coupling", "program": "dft", "known_error": "We have no test on trivalent europium, whose empty 4f level may set the gap, and in our tests on three chalcogenides of divalent europium, whose gaps start from 4f levels, HSE06 was 1 to 1.5 eV narrower than the measured gap."}, "notes": ["Spin–orbit coupling, which is left out, splits a partly filled f shell, and may change this gap markedly.", "Coordinates of k are in the reciprocal axes of the conventional cell.", "The remaining notes are on the crystal's structure and ground state.", "Nearly all the compounds of Ra from which the hull is built are copies of like elements' compounds, so a missing competing phase is likelier than usual.", "r²SCAN puts Eu's filled 4f levels too high, which narrows the gap of a compound of divalent Eu or closes it, and its volume can be 5% too small. It also binds trivalent Eu too weakly, by about 0.6 eV for each Eu atom beyond its usual error, in our test against measurement.", "r²SCAN can choose the wrong magnetic order, or give one to a crystal that really has none."], "caution": "The crystal's structure or ground state is in some doubt; see the notes after the results.", "values": {"band_gap_eV": 5.26, "gap_type": "indirect, but nearly direct", "valence_top_at": "Γ", "conduction_bottom_at": "zone-boundary point k = (0, 1, 0.5)", "least_direct_gap_eV": 5.27, "least_direct_gap_at": "Γ", "band_gap_with_spin_orbit_eV": null}, "structure": {"cell": {"a": 4.531, "b": 16.647, "c": 6.057, "beta": 92.57}, "sites": [["Ra", "4e", 0, 0.1726, 0.25], ["Eu", "4e", 0, 0.4271, 0.25], ["F", "4e", 0, 0.885, 0.25], ["F", "8f", 0.0142, 0.3167, 0.0147], ["F", "8f", 0.2213, 0.4644, 0.5933]], "relaxed_in": "r²SCAN", "starting_structure": "a guess, made by putting other elements into another crystal's structure, with its cell estimated from like compounds, by learned potentials and a fit to DFT's volumes"}, "ground_state": {"method": "r²SCAN", "program": "dft", "energy_above_hull_meV_per_atom": 0, "band_gap_eV": 1.01, "band_gap_with_spin_orbit_eV": 0.86, "magnetic_order": "antiferromagnetic", "kind_of_order_is_decided_in_this_method": false}, "notes_on_the_results": {"notes": ["HSE06 with spin–orbit coupling isn't set up here for magnets. The change that the coupling makes in r²SCAN would leave a gap of 5.11 eV, but what it does to this partly filled shell there needn't hold in HSE06.", "The remaining notes are on the crystal's structure and ground state.", "Its Eu has a moment of about 6 μB, which marks it as trivalent, or nearly so. The real trivalent ion has no moment in its ground state, since its orbital moment, which is left out here, cancels its spin. r²SCAN also puts its one empty majority-spin 4f level at or just above the Fermi level, which closes any real gap or makes it far too narrow.", "The magnetic order is undecided, since the lowest states are too close to rank with confidence.", "The gap depends on the order: in r²SCAN and on the same k-points, another state, with a net moment of 6.0 μB per formula unit, has a gap that is 0.07 eV narrower."]}, "run_times": {"this_property": ["HSE06 single point with band energies (14 atoms, 36 k-points, bands at 5 k-points, spin-polarised): 69 s on 32 vCPUs (Intel Xeon)."]}}